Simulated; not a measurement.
{"formula": "Sr2Au6SiAs", "space_group": "Pmmn", "property": "Mössbauer parameters", "of": {"nucleus": "197Au"}, "method": {"name": "r²SCAN", "program": "dft", "known_error": "Those of linear gold(I) were 11 to 38% too small, and those of square-planar gold(III) up to 1.9 mm/s off, most of all where the measured one is near zero."}, "notes": ["Spin–orbit coupling is left out, which can move the gradients at and beside Au. In our tests it moved some heavy elements' by next to nothing, and Bi's in Bi₂Se₃ by over half.", "Where the asymmetry is near 1, the signs and Vzz's axis say little.", "The line was fitted to shifts from −1.47 to +2.45 mm/s, so one outside that range may be further off."], "values": {"sites": {"Au1": {"isomer_shift_mm_per_s": null, "quadrupole_splitting_mm_per_s": 3.56, "Vzz_1e21_V_per_m2": 29.2, "asymmetry": 0.99}, "Au2": {"isomer_shift_mm_per_s": null, "quadrupole_splitting_mm_per_s": -3.18, "Vzz_1e21_V_per_m2": -29.6, "asymmetry": 0.29, "Vzz_axis": "towards a neighbouring As"}, "Au3": {"isomer_shift_mm_per_s": null, "quadrupole_splitting_mm_per_s": -3.34, "Vzz_1e21_V_per_m2": -31.0, "asymmetry": 0.3, "Vzz_axis": "at 17° to its shortest bond (to Si)"}}}, "structure": {"origin_choice": 2, "cell": {"a": 7.034, "b": 8.782, "c": 7.389}, "sites": [["Sr", "4e", 0.25, 0.0126, 0.2468], ["Au", "4e", 0.25, 0.5057, 0.7344], ["Au", "4f", 0.0553, 0.25, 0.9076], ["Au", "4f", 0.5561, 0.25, 0.4638], ["Si", "2a", 0.25, 0.25, 0.5981], ["As", "2b", 0.25, 0.75, 0.9242]], "relaxed_in": "r²SCAN", "starting_structure": "a calculated one from the Alexandria database"}, "ground_state": {"method": "r²SCAN", "program": "dft", "energy_above_hull_meV_per_atom": 77, "magnetic_order": "none"}, "notes_on_the_results": {"notes": ["The parameters are for atoms at rest. Velocities are for the γ ray of 77.3 keV. The splitting has the sign of eQVzz, for the ground level's tabulated quadrupole moment Q of +547 mb (Stone, IAEA, INDC(NDS)-0833, 2021). A site's number counts its element's sites in the structure's order.", "At Au1 the isomer shift comes out as +3.15 mm/s.", "At Au1 the asymmetry is so near 1 that the quadrupole splitting and Vzz have no sign.", "At Au2 the isomer shift comes out as +3.65 mm/s.", "At Au3 the isomer shift comes out as +4.74 mm/s.", "By Löwdin's projections in the DFT code, Au1's d orbitals hold 9.66 electrons, and dxy + dx²−y² − (dxz + dyz)/2 − dz² is −0.08, with z along the axis of Vzz; Au2's d orbitals hold 9.67 electrons, and dxy + dx²−y² − (dxz + dyz)/2 − dz² is +0.12, with z along the axis of Vzz; Au3's d orbitals hold 9.68 electrons, and dxy + dx²−y² − (dxz + dyz)/2 − dz² is +0.11, with z along the axis of Vzz. These counts move charge from anions to cations, so they compare only between sites with like neighbours, and to about 0.03 electron. A positive imbalance makes Vzz more positive, but uneven p orbitals, which aren't counted, often outweigh it.", "The isomer shift is against a source in Pt, from the density at the nucleus by a straight line that is fitted to the measured shifts of 12 sites. It misses those by nearly a fifth of their range, so the shift isn't given as a value."]}, "run_times": {"this_property": ["r²SCAN single point with electric field gradients (20 atoms, 420 k-points): 96 s on 16 vCPUs (Intel Xeon).", "r²SCAN single point with electric field gradients on a coarser k-mesh as a check (20 atoms, 200 k-points): 95 s on 4 vCPUs (Intel Xeon).", "r²SCAN single point (20 atoms, 200 k-points): 14 s on 16 vCPUs (AMD EPYC).", "Together these used 36 vCPU-minutes."]}}